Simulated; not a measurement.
{"defect": "a vacancy of O", "place": "3.7 Å into the β-Ga₂O₃ from interface 1, β-Ga₂O₃(010) under amorphous SiO₂", "stack": "amorphous SiO₂ on β-Ga₂O₃(010)", "series": ["the O vacancy in a stack of amorphous SiO₂ on β-Ga₂O₃(010), by its depth at interface 1, β-Ga₂O₃(010) under amorphous SiO₂"], "model": "The clean cell has 280 atoms and is 12.2 × 11.6 Å in the plane. It repeats 12 Å of β-Ga₂O₃ and 13 Å of amorphous SiO₂, with no vacuum. The periodic stack has 12 Å of β-Ga₂O₃(010), at its own lattice, and 13 Å of amorphous SiO₂, with two abrupt interfaces and no hydrogen. The glass was melted and quenched between the crystal's faces, with springs to keep the crystal whole, on the learned potential NEP89, and then annealed on the learned potential PET-MAD, while a restraint kept the layers from polarising along the normal. This one was chosen from 10 that r²SCAN relaxed, by their energies, gaps, built-in fields and odd coordinations. r²SCAN aged it by keeping whichever of 350 local disturbances lowered it, and relaxed its atoms and its period. In r²SCAN the clean stack has filled states on the interfaces' O up to 0.9 eV over the crystal's valence edge, which can take a hole from a defect. It is one model of many possible local structures.", "method": "Plane-wave PAW DFT in our DFT code, with waves that fade out about a cutoff of 510 eV and end at 561, the one k-point (¼, ¼, ¼) and 0.01 eV of Gaussian smearing. The meta-GGA r²SCAN and the screened hybrid HSE06 each relaxed all the atoms, at a fixed lattice. The learned potential PET-MAD, which knows no charge, relaxed 46 starts near this site and proposed 18 forms. Rough neutral single points, and then the relaxed states' orbitals, suggested which charges could be stable with the Fermi level between about -0.2 and 4.4 eV on HSE06's scale below. No charge past ±4 was tried, nor past ±2 in a cell that differs from the clean one only by an O atom or an added H. r²SCAN relaxed the likeliest forms, and some that were built by rule, with the charge +2, +1, 0 or −1. In each charge that it held, it also relaxed any new form among the lowest two that another learned potential found from those forms and 32 or more distortions. That search had two rounds, whose starts and forms are counted together, repeats included. The second had more and other distortions, and handed up to twice as many forms to r²SCAN. HSE06 relaxed the lowest of them and further starts, with the charge +2, +1, 0 or −1. Each charge's lowest state was then solved again, in every functional, with a free spin and a search for lower electronic states. A charge counts only if it stays at the defect. Its periodic images are removed by this study's own solution of Komsa and Pasquarello's model, with a Gaussian charge and a fitted dipole between layers of calculated permittivity, lined up at the far atoms. As a check, HSE06 relaxed each state again in a cell of twice the area, without that search. A layer's band edges are calculated apart, in the same functional on a k-mesh, and lined up by the potential at its inner atoms. They are the bulk material's, and lack a thin layer's confinement, though a monolayer's are those of the lone sheet. A crystal's have r²SCAN's shift from spin–orbit coupling, which nothing else has, and a glass's lie in the tails of its bands. No energy has vibrations or temperature.", "known_errors": "Against 10 measured levels of dangling bonds at Si and SiC under SiO₂, HSE06 was 0.58 eV off on average (28% of the gap). That failed our check, as it did no better between like cases than predicting no change. On Si its +1/0 levels were on average 0.31 eV too low (28%), and its 0/−1 levels 0.13 eV too high (12%). On SiC those of a C adatom over a second-layer C, which may not be the measured centre, were 2.01 eV too high (62%). Against 46 measured levels of main-group defects in bulk crystals, placed in the middle of such stacks' channels, HSE06 gave a value for 43, and was 0.13 eV off on average (7% of the gap). That missed our marks, but beat predicting no change between like cases. Against 24 measured levels of transition metals placed likewise, HSE06 was 0.18 eV off on average (13% of the gap). That passed our check. Against 9 measured levels in insulators, which are less surely assigned, HSE06 gave a value for 7, and was 0.54 eV off on average (8% of the insulator's calculated gap), mostly too low. That missed our marks, but beat predicting no change between like cases. Against 36 measured valence offsets at insulators, HSE06 was 0.73 eV off on average (36% of their size), mostly too low. That missed our marks, but beat predicting no change between like cases. HSE06's isotropic hyperfine couplings were a median of 22% from 9 measured ones. That missed our marks, but beat predicting no change between like cases. This stack's HSE06 barrier for holes from β-Ga₂O₃ into amorphous SiO₂, as a mean over its interfaces, is 0.86 eV (86%) under the median of 3 laboratories' measurements, which span 0.8 eV. A 4×4 k-mesh moved r²SCAN's formation energies of seven defects by up to 0.03 eV (about 1%) in a stack on Si that is 12 Å wide, and a Si vacancy's by 0.18 eV (about 5%) in one of 11 Å. The search for forms had one round unless the method says two, and it can miss a lower one, above all in a glass. After one round, a harder search put some charge over 0.1 eV lower in r²SCAN in 18 of 70 random defects, by 0.55 eV on average (19% of those formation energies) and up to 1.3. After two, a third round did so in 8 of 50 others, by 0.47 eV on average (23% of those formation energies) and up to 1.0. A state with fewer than two unpaired electrons had our DFT code's light search for lower electronic states, and its standard one lowered none of 180 such states. In 139 defects, VASP's r²SCAN levels on the same structures differed by 0.02 eV on average (0.8% of the first layer's HSE06 gap).", "conventions": "Edges, levels and orbitals count from each functional's own valence edge of β-Ga₂O₃, where that layer comes nearest to the defect. A formation energy has the Fermi level there, and exchanges atoms with O₂ molecules. Atoms keep their numbers in the clean stack. The near atoms' places count from the defect's centre, with z across the layers. Each is at its periodic image nearest that, so a bond may cross the cell's edge. An IAO charge is an atom's charge in our DFT code's intrinsic atomic orbitals. A distortion includes any shift of whole layers against each other, which so small a cell can exaggerate.", "the_site_in_the_clean_stack_in_HSE06": {"atoms": [{"atom": "O99", "bonds_angstrom": ["Ga 1.842", "Ga 1.957", "Ga 1.964"], "bond_angles_degrees": [102.0, 120.3, 125.4], "iao_charge": -0.77}], "distances_between_its_neighbours_angstrom": [3.05, 3.3, 3.38]}, "band_edges_eV": {"HSE06": {"β-Ga₂O₃": {"valence": 0.0, "conduction": 4.19}, "amorphous SiO₂": {"valence": -0.47, "conduction": 7.0}}, "HISS": {"β-Ga₂O₃": {"valence": 0.0, "conduction": 5.35}, "amorphous SiO₂": {"valence": -0.49, "conduction": 8.06}}, "TASK": {"β-Ga₂O₃": {"valence": 0.0, "conduction": 4.22}, "amorphous SiO₂": {"valence": -0.54, "conduction": 7.95}}, "r²SCAN": {"β-Ga₂O₃": {"valence": 0.0, "conduction": 3.02}, "amorphous SiO₂": {"valence": -0.47, "conduction": 5.89}}, "G₀W₀ from HSE06, in the bulk crystal, on HSE06's scale, with no like correction to the defect's levels": {"known_error": "G₀W₀'s edges aren't shown to be better than the hybrids'. It has no vertex terms or vibrations, its gap of Si is 1.41 eV, or 26% over the 1.12 measured at room temperature, and a start from r²SCAN made seven crystals' gaps 6 to 15% narrower.", "β-Ga₂O₃": {"valence": -1.09, "conduction": 4.38}}}, "lowest held charges as the Fermi level rises through the gap of β-Ga₂O₃": {"HSE06": ["+2", "0"], "HISS": ["+2", "0"], "TASK": ["+2", "0"], "r²SCAN": ["+2", "0"]}, "charge_transition_levels": [{"charges": "+2/+1", "eV": {"HSE06": 3.34, "HISS": 4.13, "TASK": 2.46, "r²SCAN": 2.32}, "against β-Ga₂O₃": {"in the gap": ["HSE06", "HISS", "TASK", "r²SCAN"]}, "in_HSE06": {"both_charges_can_be_the_lowest": false, "mass_weighted_distortion_angstrom_root_u": 11.4, "note": "The two charges differ in their bonds, so the distortion and any relaxation energy include that rebonding, which may have a barrier.", "from the edges of β-Ga₂O₃, eV": {"over_valence": 3.34, "under_conduction": 0.85}, "from the edges of amorphous SiO₂, eV": {"over_valence": 3.81, "under_conduction": 3.66}, "at the fixed atoms of charge +1": {"vertical_level_eV": 1.28, "relaxation_energy_eV": 2.06}, "eV in a cell of twice the area": 3.31}}, {"charges": "+2/0", "eV": {"HSE06": 3.08, "HISS": 3.86, "TASK": 2.28, "r²SCAN": 2.13}, "against β-Ga₂O₃": {"in the gap": ["HSE06", "HISS", "TASK", "r²SCAN"]}, "in_HSE06": {"both_charges_can_be_the_lowest": true, "mass_weighted_distortion_angstrom_root_u": 16.9, "note": "The two charges differ in their bonds, so the distortion and any relaxation energy include that rebonding, which may have a barrier.", "from the edges of β-Ga₂O₃, eV": {"over_valence": 3.08, "under_conduction": 1.11}, "from the edges of amorphous SiO₂, eV": {"over_valence": 3.55, "under_conduction": 3.92}, "eV in a cell of twice the area": 3.05}}, {"charges": "+1/0", "eV": {"HSE06": 2.82, "HISS": 3.58, "TASK": 2.09, "r²SCAN": 1.94}, "against β-Ga₂O₃": {"in the gap": ["HSE06", "HISS", "TASK", "r²SCAN"]}, "in_HSE06": {"both_charges_can_be_the_lowest": false, "mass_weighted_distortion_angstrom_root_u": 9.3, "note": "The two charges differ in their bonds, so the distortion and any relaxation energy include that rebonding, which may have a barrier.", "from the edges of β-Ga₂O₃, eV": {"over_valence": 2.82, "under_conduction": 1.37}, "from the edges of amorphous SiO₂, eV": {"over_valence": 3.29, "under_conduction": 4.18}, "at the fixed atoms of charge +1": {"vertical_level_eV": 4.16, "relaxation_energy_eV": 1.34}, "at the fixed atoms of charge 0": {"vertical_level_eV": 0.85, "relaxation_energy_eV": 1.97}, "eV in a cell of twice the area": 2.78}}], "U = E(q+1) + E(q−1) − 2E(q), in eV, by q": {"+1": {"HSE06": -0.52, "HISS": -0.55, "TASK": -0.37, "r²SCAN": -0.38}}, "charge_states": [{"charge": "+2", "formation_energy_eV": {"HSE06": -1.52, "HISS": -2.67, "r²SCAN": 0.59}, "in_HSE06": {"net_spin_moment_mu_B": 0, "atoms": [{"atom": "Ga47", "bonds_angstrom": {"O70": 1.8, "O95": 1.818, "O122": 1.829, "O82": 2.266}, "bond_angles_degrees": [82.9, 86.1, 111.2, 112.9, 118.8, 143.3], "iao_charge": 1.16, "iao_charge_in_the_clean_stack": 1.15}, {"atom": "Ga50", "bonds_angstrom": {"O146": 1.828, "O114": 1.85, "O132": 1.9, "O265": 1.921}, "bond_angles_degrees": [89.0, 95.8, 106.6, 109.0, 109.7, 142.2], "iao_charge": 1.19, "iao_charge_in_the_clean_stack": 1.15}, {"atom": "Ga34", "bonds_angstrom": {"O72": 1.88, "O80": 1.914, "O85": 1.92, "O65": 1.924, "O93": 1.984}, "iao_charge": 1.14, "iao_charge_in_the_clean_stack": 1.12}, {"atom": "Ga10", "bonds_angstrom": {"O275": 1.854, "O104": 1.885, "O117": 1.946, "O130": 1.987, "O145": 2.144}, "iao_charge": 1.15, "iao_charge_in_the_clean_stack": 1.14}, {"atom": "O110", "bonds_angstrom": {"Ga24": 1.853, "Ga30": 1.935, "Ga21": 1.981}, "bond_angles_degrees": [102.4, 118.1, 128.2], "iao_charge": -0.74, "iao_charge_in_the_clean_stack": -0.74}, {"atom": "Ga30", "bonds_angstrom": {"O73": 1.907, "O66": 1.909, "O104": 1.912, "O110": 1.935, "O65": 2.026}, "iao_charge": 1.14, "iao_charge_in_the_clean_stack": 1.13}, {"atom": "O85", "bonds_angstrom": {"Ga40": 1.851, "Ga34": 1.92, "Ga46": 1.939}, "bond_angles_degrees": [97.2, 127.7, 129.9], "iao_charge": -0.75, "iao_charge_in_the_clean_stack": -0.73}, {"atom": "O93", "bonds_angstrom": {"Ga45": 1.878, "Ga46": 1.951, "Ga34": 1.984}, "bond_angles_degrees": [94.7, 119.4, 121.6], "iao_charge": -0.76, "iao_charge_in_the_clean_stack": -0.74}], "distances_across_the_defect_angstrom": {"Ga50–Ga34": 4.0, "Ga47–Ga50": 4.57, "Ga47–Ga34": 4.59}, "new_bonds_angstrom": {"Ga10–O145": 2.14, "Ga47–O82": 2.27, "Ga50–O265": 1.92}, "broken_bonds_angstrom": {"Ga10–O110": 2.41, "Ga30–O85": 2.54, "Ga50–O93": 2.81}, "largest_move_of_a_host_atom_angstrom": {"within 5 Å": 1.11, "beyond": 0.46}, "included_correction_for_periodic_images_eV": 0.3, "near_atoms_angstrom": {"Ga34": [-0.26, 1.5, -1.79], "Ga50": [-0.21, 1.11, 2.19], "O132": [-1.95, 0.65, 1.58], "O93": [-0.67, 2.56, -0.16], "O85": [-2.05, 0.88, -1.48], "O114": [1.46, 1.62, 1.59], "O72": [1.58, 1.76, -1.56], "O122": [2.23, -1.15, 1.43], "Ga47": [2.07, -2.09, -0.14], "O70": [2.25, -1.04, -1.59], "O80": [0.0, 0.15, -3.13], "Ga41": [2.5, 1.9, 0.02], "O84": [-1.58, -2.23, -1.55], "Ga40": [-2.76, -0.83, -1.61], "Ga56": [-2.74, -1.06, 1.49], "O95": [0.69, -3.26, -0.06], "O265": [-0.03, -0.37, 3.4], "Ga46": [-2.6, 2.3, -0.29], "O146": [-0.94, 2.48, 3.15], "O65": [-0.75, 2.71, -3.2], "Ga45": [0.01, 4.29, 0.08], "O73": [-2.95, 3.45, -1.76], "Ga21": [-0.24, 1.35, -4.72], "Ga30": [-2.75, 2.43, -3.37], "O82": [3.03, -3.72, -1.39], "O110": [-2.19, 1.05, -4.6], "Ga24": [-2.81, -0.69, -4.73], "O66": [-4.51, 1.71, -3.21], "O104": [-2.99, 3.67, -4.81], "O117": [-0.74, 2.8, -6.17], "Ga10": [-2.67, 2.64, -6.35], "O130": [-4.46, 1.79, -6.23], "O275": [-2.22, 1.26, -7.51], "O145": [-3.25, 3.64, -8.16]}}, "change of HSE06's formation energy in a cell of twice the area, eV": 0.06}, {"charge": "+1", "formation_energy_eV": {"HSE06": 1.82, "HISS": 1.45, "r²SCAN": 2.91}, "in_HSE06": {"net_spin_moment_mu_B": 1, "atoms": [{"atom": "Ga47", "bonds_angstrom": {"O122": 1.851, "O70": 1.853, "O95": 1.871}, "bond_angles_degrees": [106.1, 107.7, 110.3], "iao_charge": 0.84, "iao_charge_in_the_clean_stack": 1.15}, {"atom": "Ga50", "bonds_angstrom": {"O146": 1.85, "O114": 1.855, "O132": 1.913, "O265": 1.973}, "bond_angles_degrees": [87.9, 95.1, 100.4, 106.4, 107.6, 150.1], "iao_charge": 1.13, "iao_charge_in_the_clean_stack": 1.15}, {"atom": "Ga34", "bonds_angstrom": {"O72": 1.878, "O80": 1.931, "O65": 1.937, "O85": 1.952, "O93": 1.992}, "iao_charge": 1.1, "iao_charge_in_the_clean_stack": 1.12}, {"atom": "O93", "bonds_angstrom": {"Ga45": 1.914, "Ga46": 1.966, "Ga34": 1.992}, "bond_angles_degrees": [95.5, 118.3, 120.7], "iao_charge": -0.75, "iao_charge_in_the_clean_stack": -0.74}], "distances_across_the_defect_angstrom": {"Ga47–Ga50": 3.56, "Ga47–Ga34": 3.6, "Ga50–Ga34": 3.78}, "new_bonds_angstrom": {"Ga50–O265": 1.97}, "broken_bonds_angstrom": {"Ga50–O93": 2.61}, "largest_move_of_a_host_atom_angstrom": {"within 5 Å": 0.58, "beyond": 0.16}, "hirshfeld_spins": {"Ga47": 0.45, "O122": 0.07, "Ga50": 0.07}, "hyperfine_couplings_MHz": [{"atom": "Ga47", "isotope": "Ga-69", "isotropic": 2483.2, "principal_values": [2399.9, 2400.3, 2649.5]}, {"atom": "Ga50", "isotope": "Ga-69", "isotropic": 78.9, "principal_values": [73.1, 73.8, 89.7]}, {"atom": "O122", "isotope": "O-17", "isotropic": -61.5, "principal_values": [-85.4, -49.9, -49.3]}, {"atom": "O70", "isotope": "O-17", "isotropic": -47.6, "principal_values": [-68.1, -37.6, -37.1]}], "localised_orbitals": [{"eV": 1.89, "spin": "up", "filling": 1.0, "share_on_the_near_atoms": 0.88, "largest_shares": {"Ga47": 0.43, "O122": 0.08, "O70": 0.07}}, {"eV": 3.8, "spin": "down", "filling": 0.0, "share_on_the_near_atoms": 0.77, "largest_shares": {"Ga47": 0.31, "Ga50": 0.07, "O122": 0.06, "Ga34": 0.05}}], "included_correction_for_periodic_images_eV": 0.08, "near_atoms_angstrom": {"Ga47": [1.19, -1.4, -0.04], "Ga34": [-0.23, 1.45, -1.73], "Ga50": [-0.22, 1.12, 2.04], "O93": [-0.67, 2.53, -0.11], "O132": [-2.01, 0.68, 1.54], "O114": [1.49, 1.66, 1.58], "O85": [-2.1, 0.91, -1.55], "O72": [1.62, 1.74, -1.54], "O122": [2.21, -1.14, 1.48], "O70": [2.22, -1.15, -1.56], "O80": [0.02, 0.12, -3.1], "O84": [-1.58, -2.23, -1.57], "Ga41": [2.54, 1.92, 0.04], "O95": [0.64, -3.19, -0.06], "Ga56": [-2.78, -1.05, 1.46], "Ga40": [-2.76, -0.84, -1.63], "O265": [-0.05, -0.32, 3.37], "Ga46": [-2.61, 2.27, -0.23], "O146": [-0.93, 2.47, 3.1], "O65": [-0.72, 2.66, -3.17], "Ga45": [0.0, 4.31, 0.09]}}, "change of HSE06's formation energy in a cell of twice the area, eV": 0.04}, {"charge": "0", "formation_energy_eV": {"HSE06": 4.64, "HISS": 5.04, "r²SCAN": 4.85}, "in_HSE06": {"net_spin_moment_mu_B": 0, "atoms": [{"atom": "Ga47", "bonds_angstrom": {"O122": 1.881, "O70": 1.904, "O95": 1.924, "Ga34": 2.58}, "bond_angles_degrees": [84.0, 100.8, 101.0, 105.7, 125.6, 130.3], "iao_charge": 0.75, "iao_charge_in_the_clean_stack": 1.15}, {"atom": "Ga50", "bonds_angstrom": {"O114": 1.857, "O146": 1.858, "O132": 1.954, "O93": 1.984, "O265": 2.265}, "iao_charge": 1.13, "iao_charge_in_the_clean_stack": 1.15}, {"atom": "Ga34", "bonds_angstrom": {"O80": 1.9, "O72": 1.938, "O85": 1.968, "Ga47": 2.58}, "bond_angles_degrees": [92.6, 93.5, 95.1, 96.8, 121.7, 142.7], "iao_charge": 0.8, "iao_charge_in_the_clean_stack": 1.12}, {"atom": "O65", "bonds_angstrom": {"Ga29": 1.845, "Ga30": 1.918, "Ga21": 1.97}, "bond_angles_degrees": [102.5, 118.9, 125.2], "iao_charge": -0.76, "iao_charge_in_the_clean_stack": -0.74}, {"atom": "O93", "bonds_angstrom": {"Ga45": 1.916, "Ga46": 1.969, "Ga50": 1.984}, "bond_angles_degrees": [103.8, 118.5, 118.8], "iao_charge": -0.75, "iao_charge_in_the_clean_stack": -0.74}], "distances_across_the_defect_angstrom": {"Ga47–Ga34": 2.58, "Ga50–Ga34": 3.27, "Ga47–Ga50": 3.57}, "new_bonds_angstrom": {"Ga34–Ga47": 2.58}, "broken_bonds_angstrom": {"Ga34–O65": 2.71, "Ga34–O93": 2.49}, "largest_move_of_a_host_atom_angstrom": {"within 5 Å": 0.55, "beyond": 0.2}, "localised_orbitals": [{"eV": 1.31, "spin": "both", "filling": 1.0, "share_on_the_near_atoms": 0.88, "largest_shares": {"Ga47": 0.26, "Ga34": 0.21, "O70": 0.09, "O122": 0.06}}], "included_correction_for_periodic_images_eV": -0.01, "near_atoms_angstrom": {"Ga34": [-0.06, 0.69, -1.39], "Ga47": [1.08, -1.26, -0.14], "Ga50": [-0.28, 1.42, 1.79], "O93": [-0.67, 2.52, 0.19], "O85": [-2.02, 0.85, -1.5], "O132": [-2.09, 0.74, 1.53], "O114": [1.54, 1.7, 1.57], "O122": [2.15, -1.1, 1.4], "O72": [1.58, 1.72, -1.52], "O70": [2.29, -1.23, -1.61], "O80": [0.07, -0.05, -3.13], "O95": [0.63, -3.13, -0.08], "O84": [-1.6, -2.27, -1.59], "Ga41": [2.56, 1.92, 0.01], "Ga56": [-2.78, -1.02, 1.47], "O265": [-0.1, -0.25, 3.31], "Ga40": [-2.78, -0.88, -1.63], "Ga46": [-2.58, 2.21, -0.15], "O146": [-0.95, 2.5, 3.14], "O65": [-0.7, 2.58, -3.23], "Ga45": [-0.01, 4.32, 0.13], "Ga30": [-2.6, 2.3, -3.14], "Ga21": [-0.13, 1.26, -4.57], "Ga29": [-0.04, 4.3, -3.08]}}, "change of HSE06's formation energy in a cell of twice the area, eV": 0.0, "higher_forms_without_the_electronic_search": {"HSE06": [{"eV_higher": 0.04, "net_spin_moment_mu_B": 0}]}}], "to_add_to_HSE06's_formation_energies_eV": {"with O from β-Ga₂O₃ that is in equilibrium with the element Ga": -3.27}, "charges_tried_and_not_held": {"HSE06": {"−1": "the charge or a change of bonds went elsewhere in the stack"}, "r²SCAN": {"−1": "the charge or a change of bonds went elsewhere in the stack"}}, "agreement_of_the_functionals": {"formation_energies_of_one_sign": "2 of 3"}, "run_times": ["r²SCAN relaxation in our DFT code, 17 runs (279 to 280 atoms): 73 to 1,414 s each on 16 vCPUs (AMD EPYC, Intel Xeon).", "search of the defect's forms with the learned potential PET-MAD, 2 runs (279 atoms): 298 to 372 s each on 16 vCPUs (AMD EPYC).", "r²SCAN single point with a search for lower states in our DFT code, 4 runs (279 to 280 atoms): 136 to 389 s each on 16 vCPUs (AMD EPYC).", "r²SCAN rough single points on the proposed forms in our DFT code, 3 runs (279 atoms): 79 to 348 s each on 16 vCPUs (Intel Xeon).", "relaxations with a learned potential, and not DFT, 6 runs (279 atoms): 9 to 16 s each on one shared H100.", "HSE06 relaxation in our DFT code, 4 runs (279 to 280 atoms): 521 to 1,346 s each on 16 vCPUs (AMD EPYC, Intel Xeon).", "HSE06 single point with a search for lower states in our DFT code, 4 runs (279 to 280 atoms): 891 to 2,661 s each on 32 vCPUs (AMD EPYC, Intel Xeon).", "HSE06 relaxation in our DFT code, 2 runs (279 atoms): 673 to 1,244 s each on 32 vCPUs (AMD EPYC).", "HISS single point with a search for lower states in our DFT code, 3 runs (279 atoms): 53 to 71 s each on one H100.", "HISS single point with a search for lower states in our DFT code (280 atoms): 731 s on 32 vCPUs (AMD EPYC).", "TASK single point with a search for lower states in our DFT code, 3 runs (279 atoms): 14 to 21 s each on one H100.", "TASK single point with a search for lower states in our DFT code (280 atoms): 152 s on 16 vCPUs (AMD EPYC).", "HSE06 single point with a search for lower states in our DFT code, 3 runs (279 atoms): 43 to 144 s each on one H100.", "r²SCAN relaxation in our DFT code (280 atoms): 12 s on one H100.", "HSE06 relaxation in our DFT code, 4 runs (559 to 560 atoms): 33 to 118 s each on one H100."]}